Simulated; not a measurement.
{"formula": "IrSe2", "space_group": "Pnma", "property": "the gap and the moments in HISS, a hybrid with two range separations", "method": {"name": "a middle-range hybrid, starting from the crystal as relaxed in r²SCAN", "program": "dft", "run_in": "HISS", "in_general": "HISS has exact exchange only at middle range (Lucero et al., 2012). Spin–orbit coupling and zero-point motion are left out. Allowing for those, in our tests it usually beat HSE06 in main-group semiconductors above 1.5 eV (tetrahedral ones mostly within 0.3), copper and silver halides, and wide-gap ionic crystals, though there it stays too narrow. Narrower gaps were too wide, and transition-metal oxides' by up to 3 eV. The DFT code gives the levels and the moments, and our own scripts find the band edges among them.", "caveats": ["The authors of HISS fitted its three parameters partly to the band gaps of a small set of solids, and this crystal may have been among them."]}, "notes": ["The DFT code calculated the crystal as relaxed in r²SCAN, with no atom moved, in HISS, which has exact exchange only at middle range, on PBE: at most 36%, where two electrons are 0.8 Å apart, and none where they meet or are far apart."], "values": {"band_gap_by_HISS_in_eV": 0.97, "excess_of_the_least_direct_gap_over_the_band_gap_by_HISS_in_eV": 0.18}, "structure": {"cell": {"a": 21.147, "b": 3.762, "c": 5.98}, "sites": [["Ir", "4c", 0.0764, 0.25, 0.0692], ["Ir", "4c", 0.3048, 0.25, 0.057], ["Se", "4c", 0.1223, 0.25, 0.4501], ["Se", "4c", 0.2617, 0.25, 0.6814], ["Se", "4c", 0.3614, 0.25, 0.4264], ["Se", "4c", 0.491, 0.25, 0.7236]], "relaxed_in": "r²SCAN", "starting_structure": "a measured one from the Crystallography Open Database"}, "notes_on_the_results": {"notes": ["Band gap (HISS): 0.97 eV, indirect, from a point near k = (0, 0.14, 0) to the zone-boundary point k = (0, 0.5, 0.5). The least direct gap is 1.14 eV, at a point near k = (0, 0, 0.12). r²SCAN's own gap is 0.24 eV, and its least direct gap is 0.63 eV. Here k is in the reciprocal axes of the conventional cell."]}, "run_times": {"this_calculation": ["HISS single point with band energies, 3 runs (24 atoms, 42 k-points): from 6.5 min to 12 min (both of those: bands at 7 k-points) on 32 vCPUs (AMD EPYC), summing to 30 min.", "HISS single point (24 atoms, 42 k-points): 3.3 min on 32 vCPUs (AMD EPYC).", "Together these used 18 vCPU-hours."]}}